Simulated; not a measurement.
{"formula": "CdBeS2", "space_group": "Pna2_1", "property": "point defect", "of": {"defect": "S vacancy", "site": ["S", "4a", 0.1111, 0.1543, 0.5927]}, "method": {"name": "DD-RSH-CAM supercell at one k-point, with the atoms held where r²SCAN left them after a search in PBEsol, and corrected for its size", "program": "VASP 6.6.1, with our DFT code for the band gap and the permittivities, and pydefect 0.10.1 for the correction", "known_error": "Seven anion vacancies' levels were 0.2 eV from measured ones on average."}, "notes": ["Only the nearest neighbours are listed, so longer bonds may be left out.", "The remaining notes are on the crystal's structure and ground state.", "The gap in r²SCAN is typically 20 to 30% too narrow, by our tests."], "caution": "Some of these results are doubtful; see the notes after them.", "values": {"host_band_gap_eV": 4.15, "stable_charges": [2, 0, -2], "transition_levels": [{"charges": "+2/0", "above_valence_band_eV": 2.02, "below_conduction_band_eV": 2.13}, {"charges": "0/-2", "above_valence_band_eV": 4.02, "below_conduction_band_eV": 0.13}]}, "structure": {"cell": {"a": 6.443, "b": 7.657, "c": 6.196}, "sites": [["Cd", "4a", 0.0892, 0.1223, 0], ["Be", "4a", 0.0707, 0.6257, 0.0008], ["S", "4a", 0.0502, 0.596, 0.6592], ["S", "4a", 0.1111, 0.1543, 0.5927]], "relaxed_in": "r²SCAN", "starting_structure": "a calculated one from the Alexandria database"}, "ground_state": {"method": "r²SCAN", "program": "our DFT code", "energy_above_hull_meV_per_atom": 31, "magnetic_order": "none"}, "notes_on_the_results": {"notes": ["Charges from +2 to −2 were calculated, in a supercell of 64 atoms whose images lie 11.8 Å apart. There, at one mean-value k-point, away from Γ, VASP relaxed 15 defect structures with PBEsol, and then, with r²SCAN, the best at each charge that the defect held. A relaxation stops, often at its first step in the second functional, once it is predicted to gain under 4 meV more in the first or 8 meV in the second, and that gain is counted. One that runs out of steps may have up to 50 meV left. The size correction (after Kumagai and Oba) uses a static permittivity of 8.5 to 9.1 by axis. Of two sites it is on the one that is lowest at a charge of +2, by 0.14 eV in PBEsol. Its other charges were started only there, and on another site its levels may differ.", "VASP then ran DD-RSH-CAM on five of the defect's structures and on the perfect cell, with the atoms held. Those are the states that were stable in r²SCAN or might become so, and the hybrid hasn't tested any other charge. The valence-band top is the perfect cell's highest level, moved by r²SCAN's step from its k-point to the true top, and the gap of 4.1 eV is DD-RSH-CAM's by our DFT code. DD-RSH-CAM's share of exact exchange falls from 100% at short range to 19% at long range, which is the inverse of the crystal's electronic permittivity, and is half way between at 0.4 Å.", "As the Fermi level rises through the gap, the defect's charge goes from +2 to 0, then −2. (+2/0) lies 2.02 eV above the valence-band top and 2.13 eV below the conduction-band bottom. It takes more than one electron at once (negative U), and there the charge +1 lies 0.21 eV higher. (0/−2) lies 4.02 eV above the valence-band top and 0.13 eV below the conduction-band bottom. It takes more than one electron at once (negative U), and there the charge −1 lies 0.11 eV higher.", "Counting from the valence-band top, the study from r²SCAN's energies, in HSE06's gap of 3.6 eV, has (+2/0) at 1.53 eV; (0/−2) at 3.60 eV. That puts (+2/0) 2.06 eV and (0/−2) 0.00 eV below HSE06's conduction-band bottom.", "At a charge of +2, its 2 nearest Be (at first 2.13 Å away) move about 0.6 Å outwards, and its 2 nearest Cd (at first 2.54 Å away) move about 0.55 Å outwards. At a charge of 0, its 2 nearest Be (at first 2.13 Å away) move about 0.45 Å outwards, and its 2 nearest Cd (at first 2.54 Å away) move about 0.6 Å inwards. At a charge of −2, one Cd atom nearby moves 1.5 Å towards the site, and then has 2 Cd at 2.59 to 2.67 Å, 1 S at 2.71 Å and 1 Be at 2.76 Å, while one other Cd atom moves 1.3 Å towards the site.", "That near the conduction-band bottom, and at so high a charge, (0/−2) may not lie in the gap at all, given the error of the correction for the cell's size."]}, "run_times": {"this_property": ["Our DFT code, r²SCAN DFPT permittivity and Born charges with their ground state (16 atoms, 36 k-points, further k-points of its own for the field's response): 21 s on 16 vCPUs (AMD EPYC).", "Our DFT code, RPA@r²SCAN dielectric matrix at one q-point with its ground state (16 atoms, 2 k-points, 1,275 empty bands, 150 eV screening cutoff): 27 s on 16 vCPUs (AMD EPYC).", "Our DFT code, DD-RSH-CAM single point (16 atoms, 3×3×3 k-mesh): 47 s on 16 vCPUs (AMD EPYC).", "Our DFT code, r²SCAN single point (16 atoms, 36 k-points): 12 s on 4 vCPUs (AMD EPYC).", "Our DFT code, HSE06 single point (16 atoms, 3×3×3 k-mesh): 41 s on 16 vCPUs (AMD EPYC).", "Our DFT code, r²SCAN single point with band energies (16 atoms, 64 k-points, bands at 4 k-points): 17 s on 4 vCPUs (AMD EPYC).", "Our DFT code, r²SCAN DFPT Γ-point phonons, permittivity and Born charges with their ground state (16 atoms, 36 k-points, further k-points of its own for the field's response): 2.8 min on 4 vCPUs (Intel Xeon 6975P-C).", "pydefect, finite-size charge corrections, 19 runs: 2 to 3 s each on 4 vCPUs (AMD EPYC), summing to 48 s.", "Its runs, timed or not, include those on the perfect crystal, and the semilocal search for the defect's structures."]}}